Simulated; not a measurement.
{"formula": "AgIn2SbTe2", "space_group": "Cmc2_1", "property": "point defect", "of": {"defect": "interstitial H"}, "method": {"name": "HSE06 supercell at one k-point, with the atoms held where r²SCAN+rVV10 left them after a search in PBEsol, and corrected for its size", "program": "VASP 6.6.1, with our DFT code for the band gap and the permittivities, and pydefect 0.10.1 for the correction", "known_error": "Hydrogen's levels were 0.09 eV from measured ones on average in eight semiconductors."}, "notes": ["Charges from +1 to −1 were calculated, in a supercell of 48 atoms whose images lie 10.9 Å apart. There, at one mean-value k-point, away from Γ, VASP relaxed eleven defect structures with PBEsol, and then, with r²SCAN+rVV10, the best at each charge that the defect held. A relaxation stops, often at its first step in the second functional, once it is predicted to gain under 4 meV more in the first or 8 meV in the second, and that gain is counted. One that runs out of steps may have up to 50 meV left. The size correction (after Kumagai and Oba) uses a static permittivity of 13.1 to 16.0 by axis, from our DFT code's perturbation theory with r²SCAN. That functional gives this crystal a direct gap of only 0.37 eV, so the permittivity is a rough one, from a coarse k-mesh that avoids the points of high symmetry.", "A shallow level's depth isn't the hybrid's own, since the model takes its mass and permittivity from the study in r²SCAN.", "The remaining notes are on the crystal's structure and ground state.", "r²SCAN+rVV10 puts Cu's and Ag's filled d levels too high, so such a compound's gap is typically 0.6 to 1.1 eV too narrow, and can close."], "caution": "Some of these results are doubtful; see the notes after them.", "values": {"host_band_gap_eV": 0.47, "stable_charges": [1, 0], "transition_levels": [{"charges": "+1/0", "above_valence_band_eV": 0.47, "below_conduction_band_eV": 0.0, "kind": "shallow donor"}]}, "structure": {"cell": {"a": 13.727, "b": 7.895, "c": 7.571}, "sites": [["Ag", "4a", 0, 0.1789, 0], ["In", "8b", 0.154, 0.3202, 0.4859], ["Sb", "4a", 0, 0.1376, 0.3532], ["Te", "8b", 0.168, 0.3369, 0.8666]], "relaxed_in": "r²SCAN+rVV10", "starting_structure": "a calculated one from the Alexandria database"}, "ground_state": {"method": "r²SCAN+rVV10", "program": "our DFT code", "energy_above_hull_meV_per_atom": 85, "magnetic_order": "none"}, "notes_on_the_results": {"notes": ["VASP then ran HSE06 on three of the defect's structures and on the perfect cell, with the atoms held. Those are the states that were stable in r²SCAN or might become so, and the hybrid hasn't tested any other charge. The valence-band top is the perfect cell's highest level, moved by r²SCAN's step from its k-point to the true top, and the gap of 0.5 eV is HSE06's by our DFT code. These values leave out spin–orbit coupling, which narrows the ground state's gap by 0.08 eV.", "As the Fermi level rises through the gap, the defect's charge goes from +1 to 0. (+1/0) is shallow: no deeper state of its electron was found, and a hydrogen-like model with a calculated band mass of 0.098 free-electron masses binds it by under 0.01 eV. No negative state was found to be stable in the gap (though the crossing (+1/−1) lies only 0.07 eV inside the conduction band).", "Counting from the valence-band top, the study from r²SCAN+rVV10's energies, in the same gap, has (+1/−1) at 0.45 eV.", "At a charge of +1, it has 1 Sb at 1.81 Å and 1 Ag at 1.84 Å.", "Only its likeliest places were calculated, so a lower one may have been missed. With so narrow a gap in r²SCAN the bands are far from parabolic, so the band mass is rough, and so is a shallow level's depth. Only the nearest neighbours are listed, so longer bonds may be left out."]}, "run_times": {"this_property": ["Our DFT code, r²SCAN single point, 2 runs (12 atoms): 17 s (3×3×3 k-mesh) and 32 s (96 k-points) on 4 vCPUs (AMD EPYC).", "Our DFT code, r²SCAN single point with band energies (12 atoms, 72 k-points, bands at 76 k-points): 24 s on 16 vCPUs (AMD EPYC).", "Our DFT code, r²SCAN single point with band energies, 5 runs (12 atoms, 72 k-points): from 34 s (bands at 7 k-points) to 37 s (bands at 10 k-points) on 4 vCPUs (AMD EPYC), summing to 2.9 min.", "Our DFT code, HSE06 single point with band energies, 2 runs (12 atoms, 36 k-points): 3.8 min (bands at 4 k-points) and 5.8 min (bands at 3 k-points) on 16 vCPUs (Intel Xeon).", "Our DFT code, HSE06 single point (12 atoms, 36 k-points): 4.2 min on 16 vCPUs (Intel Xeon).", "Our DFT code, r²SCAN single point with band energies (12 atoms, 60 k-points, bands at 4 k-points): 22 s on 4 vCPUs (Intel Xeon).", "Our DFT code, r²SCAN DFPT permittivity and Born charges with their ground state (12 atoms, 3×3×3 k-mesh): 3.1 min on 16 vCPUs (AMD EPYC).", "Our DFT code, r²SCAN DFPT Γ-point phonons with their ground state (12 atoms, 3×3×3 k-mesh): 54 min on 16 vCPUs (Intel Xeon).", "pydefect, finite-size charge corrections, 13 runs: 2 to 4 s each on 4 vCPUs, summing to 37 s.", "Its runs, timed or not, include those on the perfect crystal, and the semilocal search for the defect's structures."]}}